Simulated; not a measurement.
{"formula": "LaAuZn", "space_group": "Pnma", "property": "optical response and colour of a metal", "method": {"name": "r²SCAN", "program": "dft", "known_error": "In our tests on 21 metals, its reflectance near 633 nm missed the measured one by 4 percentage points in the median, but by 19 to 28 in copper, TiN and AuAl₂, and in an earlier test by 38 in VN."}, "notes": ["The spectrum is that of independent particles, without local fields or spin–orbit coupling. The free electrons' damping isn't calculated, but taken as 0.1 eV. The transitions between bands are smeared by 0.1 eV, and their lifetimes, which would smooth peaks and dips, are left out.", "A reflectance is a flat surface's at normal incidence, and the colour is that of its mirror reflection in daylight. They and ε are means over polarisations. The film is free-standing and has that mean ε, and the sunlight is AM1.5G. The sphere is far smaller than the wavelength, and a value for a range is a mean over photon energy.", "r²SCAN puts the filled d bands of Au too high, so any transitions from them begin too low, in a true metal by some tenths of an eV. r²SCAN misplaces the f levels of La, so the transitions from or to them are unreliable.", "The lowest plasmon is taken as the first energy at which ε₁ rises through zero with an ε₂ under 2, or under 5 if that zero is sharp. The strongest peak of energy loss can lie far higher. Over 8 eV ε₁ often grazes zero, so the plasmon can be many eV wide, and another zero could have counted. Its energy hasn't been tested against measurement."], "caution": "The crystal's structure or ground state is in some doubt; see the notes after the results.", "structure": {"cell": {"a": 7.397, "b": 4.644, "c": 7.961}, "sites": [["La", "4c", 0.0084, 0.25, 0.2159], ["Au", "4c", 0.2831, 0.25, 0.9126], ["Zn", "4c", 0.1938, 0.25, 0.581]], "relaxed_in": "r²SCAN", "starting_structure": "a calculated one from the Open Quantum Materials Database"}, "values": {"unscreened_plasma_energy_of_free_electrons_eV": 3.32, "least_unscreened_plasma_energy_over_polarisations_eV": 2.88, "polarisation_of_plasmon_and_onset": "along b", "lowest_plasmon_eV": 12.46, "interband_onset_eV": null, "reflectance_percent": {"450 nm": 50, "550 nm": 59, "633 nm": 65, "650 nm": 66}, "permittivity_at_633_nm": {"ε1": -9.8, "ε2": 14}, "interband_ε2": {"0.5 eV": 112, "0.75 eV": 79, "1 eV": 46, "1.25 eV": 28, "1.5 eV": 19, "2 eV": 13, "3 eV": 7.9, "5 eV": 7.1}, "plasmonic_quality_−ε1/ε2_at_633_nm": 0.71, "colour_CIELAB": {"L*": 82, "a*": 1, "b*": 9, "C*": 9}, "sunlight_absorbed_by_an_opaque_piece_percent": 34, "daylight_through_a_10_nm_film_percent": 35, "width_of_hyperbolic_range_eV": 0.0, "absorption_of_a_small_sphere_in_water_um2_per_um3": {"400 to 700 nm": 26, "700 to 1350 nm": 4.6}, "mean_interband_ε2_from_800_to_2500_nm": 53}, "ground_state": {"method": "r²SCAN", "program": "dft", "energy_above_hull_meV_per_atom": 0, "magnetic_order": "none"}, "notes_on_the_results": {"notes": ["The free electrons' plasma energy is 3.32 eV (2.9 along a, 3.8 along b and 3.3 along c). The plasmon is given for light polarised along b, where the crystal conducts best. That polarisation's ε₁ first rises through zero at 3.91 eV, but with an ε₂ of 5.5 that is too damped to count as a plasmon. The lowest zero that is sharp, or has little loss, is the plasmon at 12.46 eV.", "Up to 8 eV, the mean ε₂ of the transitions between bands has a local peak of 7.5 at 5.3 eV. For light polarised along b, the ε₂ of the transitions between bands is already over 1 at 0.3 eV, the lowest energy that is looked at, so no onset is given. A clear window, in which it stays under 1 just above the plasmon, is looked for only where the plasmon lies under 5 eV.", "At 633 nm, depending on the polarisation, it reflects 63% along a, 64% along b and 69% along c, a contrast of 6 points.", "The absorption of a small sphere of it in water has no strong, clear peak between 0.5 and 5 eV, but rises to 54 μm² per μm³ by 5 eV. The sphere's plasmon needs ε₁ near −3.5 and a small ε₂.", "From 4.70 eV to 5.64 eV, ε₁ is negative for one polarisation and positive for another, and that is the widest of several such stretches. But to count as hyperbolic it has to be larger in size than ε₂ in both, and no such range is 0.05 eV wide. Within that stretch it comes nearest at 5.28 eV, where ε is −0.96 + 6.9i along a, 0.20 + 7.7i along b and 1.2 + 8.0i along c.", "The remaining notes are on the crystal's structure and ground state.", "Learned potentials relaxed some other structures of this formula and put them higher, and DFT didn't calculate them, so one may still be lower."]}, "run_times": {"this_property": ["r²SCAN single point with independent-particle optics (12 atoms, 224 k-points, 112-point k-mesh for the optics, 211 bands, k·p interpolation between the k-points): 4.4 min on 4 vCPUs (AMD EPYC)."]}}